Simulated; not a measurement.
{"formula": "NaAgC2", "space_group": "P4/mmm", "property": "elastic stiffness", "method": {"name": "r²SCAN, from the stresses under strains of about 1% with the atoms relaxed, at 0 K", "program": "dft", "known_error": "In our tests of r²SCAN on semiconductors and insulators without moments, the bulk modulus was typically 6% from the measured one (167 crystals), and the shear modulus 4%, mostly too high (57)."}, "notes": ["The constants are the independent ones, in Voigt's notation, with x along a and y in the plane of a and b.", "The first three moduli are a polycrystal's, as Hill's means of Reuss's and Voigt's bounds, and they give the sound speeds and the Debye temperature. The hydrostatic bulk modulus is a single crystal's, in the limit of zero pressure. The minimum conductivity is Cahill's estimate of what vibrations alone would carry in the same solid fully disordered, at high temperature, and isn't the crystal's.", "An elastically stable crystal can still have unstable vibrations.", "The remaining notes are on the crystal's structure and ground state.", "In an intermetallic compound, boride, carbide or silicide of a transition metal, the gap in r²SCAN can be too wide as well as too narrow."], "caution": "Some of these results are doubtful; see the notes after them.", "values": {"bulk_modulus_GPa": 41.9, "shear_modulus_GPa": 20.2, "young_modulus_GPa": 52.3, "poisson_ratio": 0.29, "elastically_stable": true, "elastic_constants_GPa": {"C11": 44.3, "C12": 13.9, "C13": 4.2, "C33": 373, "C44": 3.3, "C66": 15.6}, "density_g_per_cm3": 3.5, "hydrostatic_bulk_modulus_GPa": 27.5, "bulk_modulus_bounds_GPa": [27.5, 56.3], "shear_modulus_bounds_GPa": [6.7, 33.8], "universal_anisotropy_index": 21, "bulk_over_shear_modulus": 2.07, "young_moduli_along_x_y_z_GPa": [39.9, 39.9, 373], "linear_compressibilities_along_x_y_z_per_TPa": [17.0, 17.0, 2.29], "longitudinal_sound_speed_km_per_s": 4.44, "transverse_sound_speed_km_per_s": 2.4, "mean_sound_speed_km_per_s": 2.68, "debye_temperature_K": 303, "minimum_lattice_thermal_conductivity_W_per_m_K": 0.74}, "structure": {"cell": {"a": 3.72, "c": 5.311}, "sites": [["Na", "1a", 0, 0, 0], ["Ag", "1d", 0.5, 0.5, 0.5], ["C", "2h", 0.5, 0.5, 0.1166]], "relaxed_in": "r²SCAN", "starting_structure": "a calculated one from the Materials Cloud three-dimensional crystals database, as copied in the data set Massive Atomic Diversity"}, "ground_state": {"method": "r²SCAN", "program": "dft", "energy_above_hull_meV_per_atom": 396, "magnetic_order": "none"}, "notes_on_the_results": {"notes": ["The crystal is so anisotropic that its polycrystal's moduli are only a rough guide."]}, "run_times": {"this_property": ["r²SCAN relaxation in a fixed cell for the elastic constants, 4 runs (4 atoms, 256 k-points, 4 steps): 14 to 16 s each on 4 vCPUs (Intel Xeon), summing to 60 s."]}}